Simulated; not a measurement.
{"formula": "KOH·4H2O", "space_group": "P2_1/c", "property": "Bader charges", "method": {"name": "r²SCAN+rVV10, with Bader's analysis of the density", "program": "our DFT code", "known_error": "In our tests on over 100 crystals, our DFT code's and VASP's mean charges of an element differed by 0.01 e in the median, and by about 0.3 e at most, in perchlorates, where our DFT code's match a calculation with all the electrons."}, "notes": ["Sites are numbered by element in the order of the structure's list, and are given only where an element's atoms differ by 0.05 e or more.", "A Bader charge is not an oxidation state: in a salt it's usually smaller, and in an alloy it also counts how the atoms share the space.", "Our own script averages the atoms' charges, and gives any maximum of the density on a bond between two like atoms of a non-metal or metalloid to those atoms.", "The remaining notes are on the crystal's structure and ground state.", "The gap in r²SCAN+rVV10 is typically 20 to 30% too narrow, by our tests."], "structure": {"cell": {"a": 6.83, "b": 10.943, "c": 7.088, "beta": 98.21}, "sites": [["K", "4e", 0.0836, 0.1566, 0.1485], ["O", "4e", 0.0506, 0.0775, 0.7773], ["O", "4e", 0.1575, 0.6633, 0.0562], ["O", "4e", 0.3415, 0.1836, 0.4778], ["O", "4e", 0.3735, 0.6353, 0.5143], ["O", "4e", 0.4301, -0.0008, 0.717], ["H", "4e", 0.0298, 0.6027, 0.8426], ["H", "4e", 0.1789, 0.0552, 0.7431], ["H", "4e", 0.2393, 0.7364, 0.0458], ["H", "4e", 0.2535, 0.5998, 0.1094], ["H", "4e", 0.3849, 0.12, 0.5757], ["H", "4e", 0.4471, 0.2451, 0.4866], ["H", "4e", 0.3928, 0.5871, 0.3983], ["H", "4e", 0.4388, 0.585, 0.6239], ["H", "4e", 0.4767, 0.0483, 0.344]], "relaxed_in": "r²SCAN+rVV10", "starting_structure": "a measured one from the Crystallography Open Database"}, "values": {"mean_charges_e": {"K": 0.89, "O": -1.29, "H": 0.62}, "charges_of_unlike_sites_e": {"H1": 0.63, "H2": 0.61, "H3": 0.63, "H4": 0.62, "H5": 0.63, "H6": 0.62, "H7": 0.63, "H8": 0.64, "H9": 0.57}, "mean_basin_volumes_Å3": {"K": 19.9, "O": 18.9, "H": 1.8}}, "ground_state": {"method": "r²SCAN+rVV10", "program": "our DFT code", "energy_above_hull_meV_per_atom": 0, "magnetic_order": "none"}, "notes_on_the_results": {"notes": ["The remaining notes are on the crystal's structure and ground state.", "Its volume ends 6% smaller than in the measured structure from which it began. The calculation leaves out thermal and zero-point expansion."]}, "run_times": {"this_property": ["Our DFT code, r²SCAN+rVV10 single point with Bader charges (60 atoms, 84 k-points): 21 s on 16 vCPUs (AMD EPYC)."]}}